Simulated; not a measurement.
{"formula": "LiLa4RhO8", "space_group": "Cmmm", "property": "magnetic ordering temperature, exchange couplings and magnons", "method": {"name": "r²SCAN fit to collinear orders' energies, with a classical Monte Carlo", "program": "The DFT code and UppASD 6.0.2", "known_error": "On insulators in our tests, it came within a quarter of the measured ordering temperature for 8 of 17, and was mostly too high."}, "notes": ["The couplings are from the energies of collinear orders, with the relaxed crystal held. 10 runs were made, in cells of up to 28 atoms. The k-meshes have 45 to 60 points.", "They are fitted to E = −Σ J e·e over pairs of unit vectors, so a positive J favours parallel spins. There are 5 couplings, out to 8.9 Å, which take in those of longer bonds. They have as many terms as there are energies, so nothing tests the fit.", "The Curie–Weiss temperature is much rougher than an ordering temperature, and can have the wrong sign where couplings compete.", "A coupling's neighbours are the number of such pairs that an atom of its first site has, on average.", "With the same couplings, quantum spins S would have mean-field and Curie–Weiss temperatures (S + 1)/S times as large as these classical ones.", "The remaining notes are on the crystal's structure and ground state.", "r²SCAN can choose the wrong magnetic order, or give one to a crystal that really has none."], "caution": "Some of these results are doubtful; see the notes after them.", "structure": {"cell": {"a": 5.746, "b": 12.536, "c": 5.697}, "sites": [["Li", "2a", 0, 0, 0], ["La", "4i", 0, 0.3517, 0], ["La", "4j", 0, 0.1503, 0.5], ["Rh", "2c", 0.5, 0, 0.5], ["O", "8m", 0.25, 0.25, 0.2477], ["O", "8o", 0.2548, 0, 0.2592]], "relaxed_in": "r²SCAN", "starting_structure": "a calculated one, made by putting other elements into a structure from the Materials Project or the Crystallography Open Database and relaxing it with the learned potential PET-OMat"}, "values": {"neel_temperature_K": 19, "mean_field_temperature_K": 47, "curie_weiss_temperature_K": -45, "model_keeps_the_order": true, "magnon_bandwidth_meV": 12, "fastest_magnon_speed_km_per_s": 8.6, "mean_spins_with_what_they_induce_μB": {"Rh": 2.0}, "chief_couplings": [{"pair": "Rh–Rh", "distance_Å": 5.7, "neighbours": 2, "spins": "opposed", "J_meV": -2.0}, {"pair": "Rh–Rh", "distance_Å": 5.75, "neighbours": 2, "spins": "opposed", "J_meV": -3.95}, {"pair": "Rh–Rh", "distance_Å": 6.9, "neighbours": 4, "spins": "half opposed", "J_meV": 0.01}, {"pair": "Rh–Rh", "distance_Å": 8.09, "neighbours": 4, "spins": "parallel", "J_meV": 0.09}, {"pair": "Rh–Rh", "distance_Å": 8.94, "neighbours": 8, "spins": "half opposed", "J_meV": -0.01}]}, "ground_state": {"method": "r²SCAN", "program": "dft", "energy_above_hull_meV_per_atom": 17, "magnetic_order": "antiferromagnetic"}, "notes_on_the_results": {"notes": ["All of one atom's couplings add up to: Rh +12.3 meV. In such a sum each counts as positive where it favours this order. In the model, parallel spins lie 12 meV per spin above this order, with the structure held.", "In the model this order is stable against every small turn, so no spiral, canting or other order lies lower.", "In one direction its order has next to no stiffness, since its layers or chains are hardly coupled or since couplings cancel, and a lone layer or chain of such spins never quite orders. So the Monte Carlo's figure is only an estimate: the temperature at which the order spreads across the finite sample that was simulated, or across one of its layers. Whether and where the real crystal orders would depend on its anisotropy and on quantum fluctuations, which are left out.", "The magnons are from linear spin-wave theory without anisotropy. The long waves' speed in the slowest direction couldn't be settled.", "The remaining notes are on the crystal's structure and ground state.", "The crystal lies 17 meV per atom above another structure of this formula, one built by analogy with a form of LiLa₄NiO₈, in space group Cmmm too but with its atoms arranged differently.", "Without a U, the gap in r²SCAN of a compound with moments on an open d shell can be several times too narrow.", "The ground state leaves out spin–orbit coupling, which is strong on Rh, and can change or remove the moments, and with them the order and any gap."]}, "run_times": {"this_property": ["r²SCAN single point, 10 runs (28 atoms, spin-polarised): from 12 s (45 k-points) to 37 s (60 k-points) on 16 vCPUs (Intel Xeon), summing to 3.7 min.", "UppASD, classical Heisenberg Monte Carlo temperature scan with the model's ground state and spin waves (2 spins and 20 couplings per cell, supercells of some thousands of spins): 60 s on 16 vCPUs (AMD EPYC).", "Together these used 75 vCPU-minutes."]}}